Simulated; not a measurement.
{"formula": "AgGaO2", "space_group": "Pna2_1", "property": "surface energy and band edges", "of": {"face": "(1 0 0)", "termination": "O, with Ga at 0.30 Å, AgO at 0.41 Å and AgGaO at 0.92 Å beneath it as cut"}, "method": {"name": "r²SCAN on a slab, with HSE06 for the band edges that are marked so", "program": "dft", "known_error": "In our tests on ten faces, ionisation energies were on average 0.4 eV off in HSE06 and 0.8 in r²SCAN, and up to 1.1 and 1.7 too low (MgO), and seven faces' affinities 0.3 and 0.4 eV off on average, and up to 0.9 and 1.2; the surface energy is untested."}, "notes": ["The band edges are the crystal's own, and leave out the face's states in the gap.", "The cut breaks 5.1 Ag–O (2.48 Å) and 5.1 Ga–O (1.85 Å) bonds per nm², for the two new faces together.", "The slab is bare and stoichiometric. A learned potential (PET-OMat) chose its cut and starting positions, from which r²SCAN relaxed it, with its middle held. A reconstruction may have been missed.", "The remaining notes are on the crystal's structure and ground state.", "A real form can lie above another if it is made at high pressure or temperature. DFT can also misrank two forms, as r²SCAN puts rutile above anatase, and hcp Co above bcc.", "r²SCAN puts Cu's and Ag's filled d levels too high, so such a compound's gap is typically 0.8 to 1.5 eV too narrow, and can close."], "caution": "The crystal's structure or ground state is in some doubt; see the notes after the results.", "values": {"surface_energy_J_per_m2": 0.99, "ionisation_energy_eV": 6.29, "electron_affinity_eV": 5.57, "ionisation_energy_hse06_eV": 7.15, "electron_affinity_hse06_eV": 5.29, "gap_at_face_eV": 0.05, "filled_surface_states_above_valence_top_eV": 0.66, "tensile_surface_stress_averaged_over_directions_N_per_m": 0.3, "outer_atoms_move_out_from_slab_middle_A": {"O": 0.06}}, "structure": {"cell": {"a": 5.531, "b": 7.161, "c": 5.504}, "sites": [["Ag", "4a", 0.0479, 0.1292, 0], ["Ga", "4a", 0.0624, 0.6243, 0.0035], ["O", "4a", 0.0395, 0.5814, 0.3327], ["O", "4a", 0.1173, 0.1669, 0.4267]], "relaxed_in": "r²SCAN", "starting_structure": "a measured one from the Crystallography Open Database", "slab": {"atoms": 48, "thickness_A": 16.6, "surface_cell": {"a": 5.5, "b": 7.16, "gamma": 90.0}}}, "ground_state": {"method": "r²SCAN", "program": "dft", "energy_above_hull_meV_per_atom": 89, "magnetic_order": "none"}, "notes_on_the_results": {"notes": ["The remaining notes are on the crystal's structure and ground state.", "The crystal lies 89 meV per atom above another structure of this formula, one from the Materials Project in space group P6_3/mmc."]}, "run_times": {"this_property": ["The learned potential PET-OMat, first guess at the structure, which DFT may not use (16 atoms): 10 s on 4 vCPUs (AMD EPYC).", "The learned potential PET-OMat, screening and relaxations of candidate slabs, 3 runs (at most 128 atoms): from 2.1 min (1 face) to 14 min (13 faces) on 16 vCPUs (AMD EPYC), summing to 18 min.", "r²SCAN single point, 14 runs: from 16 s (48 atoms, 6 k-points, cell with vacuum) to 11 min (160 atoms, 30 k-points, cell with vacuum) on 16 vCPUs, summing to 30 min.", "r²SCAN single point, 5 runs: from 28 s (16 atoms, 180 k-points) to 41 s (32 atoms, 9 k-points, cell with vacuum) on 4 vCPUs (AMD EPYC), summing to 2.7 min.", "r²SCAN relaxation in a fixed cell, 6 runs (cell with vacuum): from 30 s (32 atoms, 16 k-points, 7 steps) to 90 s (80 atoms, 12 k-points, 6 steps) on 16 vCPUs (AMD EPYC), summing to 4.9 min.", "r²SCAN single point with band energies, 3 runs (cell with vacuum): from 70 s (48 atoms, 36 k-points, bands at 28 k-points) to 2.5 min (80 atoms, 24 k-points, bands at 22 k-points) on 16 vCPUs (AMD EPYC), summing to 5.1 min.", "r²SCAN single point with band energies, 2 runs (16 atoms, bands at 1 k-point): 14 s (64 k-points) and 18 s (96 k-points) on 4 vCPUs (AMD EPYC).", "HSE06 single point with band energies (16 atoms, 64 k-points, bands at 3 k-points): 52 s on 16 vCPUs (AMD EPYC).", "HSE06 single point, 3 runs (cell with vacuum): from 4.2 min (32 atoms, 9 k-points) to 13 min (48 atoms, 6 k-points) on 16 vCPUs (AMD EPYC), summing to 22 min.", "Together these used 22 vCPU-hours.", "These runs were for 4 cuts of its faces together."]}}